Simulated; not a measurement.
{"formula": "WO(PO4)", "space_group": "Pna2_1", "property": "surface energy and band edges", "of": {"face": "(0 1 0)", "termination": "O2P, with O at 0.71 Å beneath it as cut"}, "method": {"name": "r²SCAN+U (U = 3 eV on W) on a slab", "program": "dft", "known_error": "Magnets with a gap are untested, and on ten faces of other crystals ionisation energies were on average 0.8 eV too low in r²SCAN and 0.4 eV off in HSE06, and up to 1.7 and 1.1 too low. No slab in those tests had a U."}, "notes": ["Those differ slightly, which adds to the error of any difference between the runs, and can by itself fail a check.", "The slab was started in the crystal's magnetic order, and no other was tried at the face.", "The band edges are the crystal's own, and leave out the face's states in the gap.", "The moments are sizes, for each element's outermost atoms, however deep those lie. Each is within a sphere whose radius is about 0.4 of its atom's shortest bond, so a change in that bond at the face changes the value by that alone.", "The cut parts a slightly buckled plane of atoms, and a face that ends in the whole plane can have very different values.", "The cut breaks 6.7 P–O (1.52 Å) and 3.4 W–O (1.79 Å) bonds per nm², for the two new faces together.", "The slab is bare and stoichiometric. A learned potential (PET-OMat) chose its cut and starting positions, from which r²SCAN+U relaxed it, with its middle held. A reconstruction may have been missed.", "The values leave out spin–orbit coupling.", "The remaining notes are on the crystal's structure and ground state.", "A real form can lie above another if it is made at high pressure or temperature. DFT can also misrank two forms, as r²SCAN puts rutile above anatase, and hcp Co above bcc.", "The gap in r²SCAN+U may be too narrow, but a U on Mo or W can also open a gap in a crystal that is really a metal.", "The magnetic orders were compared without spin–orbit coupling, which is strong on W, and can change which is lowest.", "r²SCAN+U can choose the wrong magnetic order, or give one to a crystal that really has none.", "A U can give moments to a compound with one d electron that really has none, as it does the metal SrVO₃, and VO₂, whose ions really pair."], "caution": "Some of these results are doubtful; see the notes after them.", "values": {"surface_energy_J_per_m2": 1.13, "ionisation_energy_eV": 6.8, "electron_affinity_eV": 5.83, "gap_at_face_eV": 0.76, "empty_surface_states_below_conduction_bottom_eV": 0.21, "tensile_surface_stress_averaged_over_directions_N_per_m": 2.2, "outer_atoms_move_out_from_slab_middle_A": {"P": -0.61, "O": {"least": -1.42, "greatest": 0.01}}, "moment_within_spheres_of_topmost_atoms_μB": {"W": 0.0}, "their_moment_within_spheres_in_the_crystal_μB": {"W": 0.41}}, "structure": {"cell": {"a": 11.301, "b": 6.602, "c": 5.256}, "sites": [["W", "4a", 0.0614, 0.1677, 0], ["P", "4a", 0.1558, 0.47, 0.4925], ["O", "4a", 0.0073, 0.0212, 0.3052], ["O", "4a", 0.0868, 0.667, 0.5157], ["O", "4a", 0.119, 0.3219, 0.7007], ["O", "4a", 0.1328, 0.3709, 0.2321], ["O", "4a", 0.213, 0.0133, 1.0199]], "relaxed_in": "r²SCAN+U (U = 3 eV on W)", "starting_structure": "a measured one from the Crystallography Open Database", "slab": {"atoms": 84, "thickness_A": 19.8, "surface_cell": {"a": 5.26, "b": 11.3, "gamma": 90.0}}}, "ground_state": {"method": "r²SCAN+U", "program": "dft", "energy_above_hull_meV_per_atom": 6, "magnetic_order": "ferromagnetic"}, "notes_on_the_results": {"notes": ["Relaxing moves O atoms by up to 2.2 Å, so the values are of a face that has rearranged, and may no longer end as it was cut.", "A calculation of the band edges in HSE06 failed.", "The surface stress isn't converged with thickness: a thinner slab gives 0.4 N/m.", "In the slab's middle, the orbitals that have a U started from the crystal's own filling. Near its faces they went on from a thinner slab's, which had started from that too. The free atoms were slightly shaken. Some or all of the outer W ions ended in another filling than the crystal's. The outer ions' other fillings weren't searched, and one may lie lower.", "The remaining notes are on the crystal's structure and ground state.", "The crystal lies 6 meV per atom above another structure of this formula, one from the Materials Project in space group P2_12_12_1."]}, "run_times": {"this_property": ["The learned potential PET-OMat, first guess at the structure, which DFT may not use (28 atoms): 13 s on 4 vCPUs (Intel Xeon).", "The learned potential PET-OMat, screening and relaxations of candidate slabs, 4 runs: from 2.7 min (at most 96 atoms, 1 face) to 10 min (at most 96 atoms, 9 faces) on 16 vCPUs, summing to 24 min.", "r²SCAN+U relaxation in a fixed cell, 9 runs (spin-polarised): from 69 s (28 atoms, 20 k-points, cell with vacuum, 8 steps) to 6.5 min (84 atoms, 10 k-points, cell with vacuum, 15 steps) on 16 vCPUs (AMD EPYC), summing to 27 min.", "r²SCAN+U single point, 11 runs (spin-polarised): from 26 s (28 atoms, 108 k-points) to 2.9 min (84 atoms, 18 k-points, cell with vacuum) on 16 vCPUs (AMD EPYC), summing to 13 min.", "r²SCAN+U single point with band energies, 3 runs (spin-polarised): from 25 s (28 atoms, 64 k-points, bands at 1 k-point) to 4.5 min (84 atoms, 18 k-points, bands at 22 k-points, cell with vacuum) on 16 vCPUs (AMD EPYC), summing to 8.3 min.", "r²SCAN+U single point with band energies (28 atoms, 16 k-points, bands at 1 k-point, spin-polarised): 33 s on 4 vCPUs (AMD EPYC).", "HSE06 single point with band energies (28 atoms, 16 k-points, bands at 2 k-points, spin-polarised): 90 s on 16 vCPUs (AMD EPYC).", "PBEsol+U single point, 2 runs (28 atoms, 8 k-points, spin-polarised): 12 to 14 s each on 4 vCPUs (AMD EPYC).", "PBEsol+U search for the lowest filling of the orbitals (28 atoms, 8 k-points, spin-polarised, light settings): 2.1 min on 4 vCPUs (AMD EPYC).", "HSE06 single point with band energies (28 atoms, 16 k-points, bands at 2 k-points, spin-polarised): 3.7 min on 16 vCPUs (AMD EPYC).", "HSE06 single point (28 atoms, 12 k-points, spin-polarised, cell with vacuum): 27 min on 16 vCPUs (AMD EPYC).", "HSE06 single point, unfinished (56 atoms, 8 k-points, spin-polarised, cell with vacuum): 6.3 h on 16 vCPUs (AMD EPYC).", "Together these used 128 vCPU-hours.", "These runs were for 4 cuts of its faces together."]}}